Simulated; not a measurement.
{"formula": "Y2MgIr2", "space_group": "Immm", "property": "Mössbauer parameters", "of": {"nucleus": "193Ir"}, "method": {"name": "r²SCAN", "program": "dft", "known_error": "These runs use's own PAW data, which differ from the ground state's."}, "notes": ["Spin–orbit coupling is left out, which can move the gradients at and beside Ir. In our tests it moved some heavy elements' by next to nothing, and Bi's in Bi₂Se₃ by over half."], "values": {"sites": {"Ir": {"isomer_shift_mm_per_s": 1.68, "quadrupole_splitting_mm_per_s": -4.87, "Vzz_1e21_V_per_m2": -31.2, "asymmetry": 0.29, "Vzz_axis": "along b (towards a neighbouring Ir)"}}}, "structure": {"cell": {"a": 4.253, "b": 5.917, "c": 8.297}, "sites": [["Y", "4i", 0, 0, 0.2954], ["Mg", "2b", 0, 0.5, 0.5], ["Ir", "4g", 0, 0.2776, 0]], "relaxed_in": "r²SCAN", "starting_structure": "a calculated one from the Alexandria database"}, "ground_state": {"method": "r²SCAN", "program": "dft", "energy_above_hull_meV_per_atom": 0, "magnetic_order": "none"}, "notes_on_the_results": {"notes": ["The parameters are for atoms at rest. Velocities are for the γ ray of 73 keV. The splitting has the sign of eQVzz, for the ground level's tabulated quadrupole moment Q of +751 mb (Stone, IAEA, INDC(NDS)-0833, 2021).", "By Löwdin's projections in the DFT code, Ir's d orbitals hold 8.30 electrons, and dxy + dx²−y² − (dxz + dyz)/2 − dz² is +0.13, with z along the axis of Vzz. These counts move charge from anions to cations, so they compare only between sites with like neighbours, and to about 0.03 electron. A positive imbalance makes Vzz more positive, but uneven p orbitals, which aren't counted, often outweigh it.", "The isomer shift is against Ir metal, from the density at the nucleus by a straight line that is fitted to the measured shifts of 7 sites. So few sites make the known error itself unsure, and five of them are complex ions, which we calculated in salts of our own choice."]}, "run_times": {"this_property": ["r²SCAN single point with electric field gradients (5 atoms, 4,000 k-points): 75 s on 4 vCPUs (Intel Xeon).", "r²SCAN single point with electric field gradients on a coarser k-mesh as a check (5 atoms, 1,944 k-points): 50 s on 4 vCPUs (Intel Xeon).", "r²SCAN single point (5 atoms, 864 k-points): 18 s on 4 vCPUs (AMD EPYC).", "Together these used 9.5 vCPU-minutes."]}}